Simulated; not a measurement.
{"formula": "RbCo2Se2", "space_group": "I4/mmm", "property": "refractive index and optical absorption", "method": {"name": "r²SCAN by independent particles, moved to HSE06's gap, without excitons, local fields, phonons or spin–orbit coupling", "program": "dft", "known_error": "We have no test on magnets, and in our tests on 54 other crystals with direct gaps over 1.2 eV, it missed the refractive index measured below the gap by 3% on average."}, "notes": ["HSE06 can open a false gap in a magnetic chalcogenide, pnictide or intermetallic compound of V, Cr, Fe, Co or Ni that is really a metal, or make a real gap far too wide: in one of our tests three times the measured one.", "The onsets share the error of HSE06's gap. In our tests on 44 magnetic insulators of 3d metals, HSE06 missed the measured gap, mostly an edge of absorption, by 0.7 eV on average, and was usually too wide.", "The remaining notes are on the crystal's structure and ground state.", "r²SCAN's large moments can open a gap in a chalcogenide or pnictide of Fe, Co or Ni that is really a metal, as FeSe is, though a real gap may also be over twice as wide.", "r²SCAN can choose the wrong magnetic order, or give one to a crystal that really has none.", "r²SCAN puts the magnetic metals Cr, Fe and Co too low in energy beside many of their compounds, so this crystal's energy above the hull may be too high."], "caution": "Some of these results are doubtful; see the notes after them.", "structure": {"cell": {"a": 3.851, "c": 14.806}, "sites": [["Rb", "2a", 0, 0, 0], ["Co", "4d", 0, 0.5, 0.25], ["Se", "4e", 0, 0, 0.3517]], "relaxed_in": "r²SCAN", "starting_structure": "a calculated one from the Materials Project"}, "values": {"refractive_index_at_long_wavelengths": 2.84, "electronic_permittivity": 8.15, "refractive_index_at_589_nm": 3.64, "refractive_index_at_589_nm_by_polarisation": {"across c": 4.16, "along c": 2.66}, "birefringence_at_long_wavelengths": 0.686, "birefringence_at_589_nm": 2.011, "abbe_number": null, "onset_of_direct_absorption_at_1_per_μm_eV": 1.42, "onset_above_band_gap_eV": 0.12, "onset_of_direct_absorption_at_10_per_μm_eV": 1.85, "direct_absorption_at_589_nm_per_μm": 28, "efficiency_of_an_ideal_solar_cell_0.5_μm_thick_by_direct_absorption_percent": 28.4}, "ground_state": {"method": "r²SCAN", "program": "dft", "energy_above_hull_meV_per_atom": 55, "magnetic_order": "antiferromagnetic"}, "notes_on_the_results": {"notes": ["Every transition is moved up by 0.98 eV, which makes the least direct gap 1.30 eV, as in HSE06. That is also its band gap. The spectrum's run in the DFT code moved the transitions up by 0.77 eV, and our own script moved them from there to HSE06's direct gap, keeping their dipoles and finding the change in ε₁ by the Kramers–Kronig relation.", "The transition across r²SCAN's least direct gap is forbidden or nearly so: its Kane energy 2|p|²/m is under 0.01 eV. The first transition at that point whose mean Kane energy is 1 eV or more lies 1.96 eV higher.", "Some polarisation reaches 1 per μm at 1.38 eV, and at 1.79 eV all of them do, a spread of 0.41 eV. By axis, it is first reached at 1.55 eV across c and 1.38 eV along c. In between, the strongest absorption falls back to 1.3 per μm, at 1.54 eV.", "Up to 8 eV, the mean ε₂, smoothed, has peaks of 10 at 2.3 eV, 5.1 at 3.5 eV and 6.9 at 6.2 eV.", "Light of 589 nm lies above the direct gap, so the index there is the real part of a complex one, which we haven't tested and which can change fast with the wavelength. The mean index doesn't rise from 656 nm to 486, where it is 3.66 and 2.68, so it has no Abbe number.", "The mean indices, the absorption, its onsets and the efficiency are from n and k averaged over the three principal polarisations, whose permittivities are the eigenvalues of the complex tensor. The electronic permittivity is the mean of those eigenvalues in the static limit, and so needn't be the mean index squared. At 589 nm the three polarisations have indices of 2.66, 3.60 and 4.67, and coefficients 4πk/λ of 2.7, 27 and 53 per μm. The calculated state has less symmetry than the space group, so the principal polarisations aren't those that the space group singles out, and this spectrum is that of one domain. A figure across c is from ε averaged over that plane. The onsets that are given for single polarisations are for linear ones, which needn't be these. Where the polarisations differ much, a real film or powder can be far from their mean, depending on its grains' size and orientation.", "Sunlight (AM1.5G) offers 35.9 mA/cm² above the band gap of 1.30 eV, of which a film 500 nm thick on a mirror, with no reflection at its front, absorbs 30.9. With only the radiative loss of a perfect absorber with that gap, a film's efficiency would be 28.4%. That is as uncertain as the absorption near the edge.", "The shift exceeds the gap that it corrects, so the strength of the absorption near the edge is uncertain. Where that absorption is strong, the index is uncertain too, even at long wavelengths. In a magnet one shift for all transitions is crude, and those within an ion's own shell, which colour many such crystals, are missing. Its magnetic order, with its orbitals, has less symmetry than the given structure, and so adds to any difference between polarisations. Domains, or warmth, would average that part out.", "The order of its spins splits polarisations that the given structure makes alike, so the spread of the onsets is unsure, and the birefringence may owe something to that order.", "The remaining notes are on the crystal's structure and ground state.", "In its magnetic order, a distortion strains the crystal by up to 0.4% and shifts atoms by up to 0.09 Å, which is averaged out in the structure that is given."]}, "run_times": {"this_property": ["HSE06 single point with band energies (20 atoms, 24 k-points, bands at 4 k-points, spin-polarised): 66 s on 32 vCPUs (AMD EPYC).", "PBEsol+U single point (20 atoms, 6 k-points, spin-polarised): 63 s on 4 vCPUs (Intel Xeon).", "PBEsol+U search for the lowest filling of the orbitals (20 atoms, 6 k-points, spin-polarised, light settings): 8.3 min on 4 vCPUs (Intel Xeon).", "PBEsol+U single point (20 atoms, 6 k-points, spin-polarised): 15 s on 16 vCPUs (Intel Xeon).", "HSE06 single point with band energies (20 atoms, 24 k-points, bands at 4 k-points, spin-polarised): 28 min on 32 vCPUs (Intel Xeon).", "r²SCAN single point with independent-particle optics, 2 runs (20 atoms, 288 k-points, spin-polarised): 98 s (1 k-point for the optics, 65 empty bands) and 51 min (123 empty bands) on 16 vCPUs (AMD EPYC).", "Together these used 30 vCPU-hours.", "Of these, the runs added for an absorption spectrum (methods run: r²SCAN) used 14 vCPU-hours.", "A calculation may also rest on runs that weren't added for it."]}}